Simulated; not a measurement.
{"formula": "PdAuGa", "space_group": "P-62m", "property": "Bader charges", "method": {"name": "r²SCAN, with Bader's analysis of the density", "program": "our DFT code", "known_error": "In our tests on over 100 crystals, our DFT code's and VASP's mean charges of an element differed by 0.01 e in the median, and by about 0.3 e at most, in perchlorates, where our DFT code's match a calculation with all the electrons."}, "notes": ["Sites are numbered by element in the order of the structure's list, and are given only where an element's atoms differ by 0.05 e or more.", "A Bader charge is not an oxidation state: in a salt it's usually smaller, and in an alloy it also counts how the atoms share the space.", "Our own script averages the atoms' charges, and gives any maximum of the density on a bond between two like atoms of a non-metal or metalloid to those atoms.", "Electrons between the atoms, as in an electride, count as an atom's unless the density has a maximum there.", "The values leave out spin–orbit coupling."], "values": {"mean_charges_e": {"Pd": -0.27, "Au": -0.41, "Ga": 0.68}, "charges_of_unlike_sites_e": {"Ga1": 0.64, "Ga2": 0.7}, "mean_basin_volumes_Å3": {"Pd": 16.3, "Au": 19.4, "Ga": 11.6}}, "structure": {"cell": {"a": 6.948, "c": 3.394}, "sites": [["Pd", "3f", 0.2757, 0, 0], ["Au", "3g", 0.6138, 0, 0.5], ["Ga", "1b", 0, 0, 0.5], ["Ga", "2c", "1/3", "2/3", 0]], "relaxed_in": "r²SCAN", "starting_structure": "a calculated one from the Alexandria database"}, "ground_state": {"method": "r²SCAN", "program": "our DFT code", "energy_above_hull_meV_per_atom": 0, "magnetic_order": "none"}, "run_times": {"this_property": ["Our DFT code, r²SCAN single point with Bader charges (9 atoms, 735 k-points): 22 s on 4 vCPUs (AMD EPYC)."]}}